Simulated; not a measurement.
{"formula": "HgCd2SeS2", "space_group": "Cmc2_1", "property": "point defect", "of": {"defect": "interstitial H"}, "method": {"name": "HSE06 supercell at one k-point, with the atoms held where r²SCAN+rVV10 left them after a search in PBEsol, and corrected for its size", "program": "VASP 6.6.1, with our DFT code for the band gap and the permittivities, and pydefect 0.10.1 for the correction", "known_error": "Hydrogen's levels were 0.09 eV from measured ones on average in eight semiconductors."}, "notes": ["Charges from +1 to −1 were calculated, in a supercell of 48 atoms whose images lie 10.0 Å apart. There, at one mean-value k-point, away from Γ, VASP relaxed eleven defect structures with PBEsol, and then, with r²SCAN+rVV10, the best at each charge that the defect held. A relaxation stops, often at its first step in the second functional, once it is predicted to gain under 4 meV more in the first or 8 meV in the second, and that gain is counted. One that runs out of steps may have up to 50 meV left. The size correction (after Kumagai and Oba) uses a static permittivity of 11.2 to 13.3 by axis.", "Only its likeliest places were calculated, so a lower one may have been missed. Only the nearest neighbours are listed, so longer bonds may be left out.", "A shallow level's depth isn't the hybrid's own, since the model takes its mass and permittivity from the study in r²SCAN.", "The remaining notes are on the crystal's structure and ground state.", "Without spin–orbit coupling, a narrow gap in r²SCAN+rVV10 of a compound of Sb, Te, Hg or Tl can be too wide as well as too narrow."], "caution": "Some of these results are doubtful; see the notes after them.", "values": {"host_band_gap_eV": 1.39, "stable_charges": [1, 0], "transition_levels": [{"charges": "+1/0", "above_valence_band_eV": 1.38, "below_conduction_band_eV": 0.01, "kind": "shallow donor"}]}, "structure": {"cell": {"a": 12.623, "b": 7.278, "c": 6.87}, "sites": [["Hg", "4a", 0, 0.1774, 0], ["Cd", "8b", 0.1722, 0.3383, 0.4831], ["Se", "4a", 0, 0.1718, 0.6115], ["S", "8b", 0.1696, 0.3363, 0.114]], "relaxed_in": "r²SCAN+rVV10", "starting_structure": "a calculated one from the Alexandria database"}, "ground_state": {"method": "r²SCAN+rVV10", "program": "our DFT code", "energy_above_hull_meV_per_atom": 29, "magnetic_order": "none"}, "notes_on_the_results": {"notes": ["VASP then ran HSE06 on two of the defect's structures and on the perfect cell, with the atoms held. Those are the states that were stable in r²SCAN or might become so, and the hybrid hasn't tested any other charge. The valence-band top is the perfect cell's highest level, moved by r²SCAN's step from its k-point to the true top, and the gap of 1.4 eV is HSE06's by our DFT code. These values leave out spin–orbit coupling, which narrows the ground state's gap by 0.03 eV.", "As the Fermi level rises through the gap, the defect's charge goes from +1 to 0. (+1/0) is shallow: no deeper state of its electron was found, and a hydrogen-like model with a calculated band mass of 0.11 free-electron masses binds it by roughly 0.011 eV. No negative state was found to be stable in the gap.", "Counting from the valence-band top, the study from r²SCAN+rVV10's energies, in the same gap, has (+1/0) shallow, about 0.011 eV from the conduction-band bottom by a hydrogen-like model.", "At a charge of +1, it has 1 S at 1.35 Å.", "In HSE06 some of the charge is in a band at a charge of 0, so that state is left out.", "These further numbers aren't settled. A state at a charge of 0 isn't counted, since some of the charge is in a band. If it is counted, then by HSE06's own states, at +1 and 0, (+1/0) lies 0.85 eV inside the conduction band. The energy of so spread an electron depends on the cell. At its one k-point, the perfect crystal's lowest empty level lies 1.07 eV above the conduction-band bottom, and the electron gains up to 0.10 eV by exchange with itself."]}, "run_times": {"this_property": ["Our DFT code, r²SCAN single point, 2 runs (12 atoms): 14 s (36 k-points) and 27 s (120 k-points) on 4 vCPUs (AMD EPYC).", "Our DFT code, r²SCAN single point with band energies (12 atoms, 72 k-points, bands at 84 k-points): 18 s on 16 vCPUs (AMD EPYC).", "Our DFT code, r²SCAN single point with band energies (12 atoms, 72 k-points, bands at 4 k-points): 24 s on 4 vCPUs (AMD EPYC).", "Our DFT code, HSE06 single point (12 atoms, 60 k-points): 1.8 min on 16 vCPUs (AMD EPYC).", "Our DFT code, r²SCAN single point with band energies (12 atoms, 64 k-points, bands at 4 k-points): 17 s on 4 vCPUs (AMD EPYC).", "Our DFT code, r²SCAN DFPT Γ-point phonons, permittivity and Born charges with their ground state (12 atoms, 72 k-points, further k-points of its own for the field's response): 1.8 min on 16 vCPUs (AMD EPYC).", "pydefect, finite-size charge corrections, 12 runs: 2 to 3 s each on 4 vCPUs, summing to 25 s.", "Its runs, timed or not, include those on the perfect crystal, and the semilocal search for the defect's structures."]}}